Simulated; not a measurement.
{"formula": "TaW", "space_group": "P-1", "property": "orbital make-up of the electronic states", "method": {"name": "r²SCAN, with Löwdin's projections of the states", "program": "our DFT code", "known_error": "In our tests on 61 crystals, our DFT code and VASP agreed within 0.05 eV on a centre and 1 point on a share nine times in ten, but another choice of orbitals often changes a share by 10 to 60% of itself, and typically moves a centre by 0.1 eV, or by 0.3 for an early metal's d and 0.7 for a metal's p."}, "notes": ["Our DFT code projects the states on free atoms' orbitals, made orthogonal by Löwdin's method, and our own script averages over energy, so counts and shares are approximate.", "A shell's centre is the mean energy of the middle 80% of its filled states, over all its element's atoms, and its marks are the means around their 10% and 90% points. Its count includes its share of the bonds, so a formally empty shell has one too.", "Energies are from the Fermi level, and states are counted down to −17 eV. A shell may have gaps between its marks, so its centre is a mean and needn't be a level. Weight in a distant band can pull a mark far out, and the centre too.", "Densities of states are of both spins, and are converged to about 5%, except beside narrow peaks and in dips. Those at the Fermi level are averaged over about 0.1 eV, so beside a steep edge they take in its tail.", "The rest of the states lies in shells that aren't named, such as most elements' outer s, or in no orbital, as between the atoms. Most metals' empty p shells aren't projected on, so their neighbours' counts and shares take in part of that weight.", "These states are calculated without spin–orbit coupling, which would split Ta 5d and W 5d."], "structure": {"cell": {"a": 5.365, "b": 5.59, "c": 9.528, "alpha": 72.94, "beta": 87.27, "gamma": 80.07}, "sites": [["Ta", "2i", 0.1188, 0.3795, 0.3725], ["Ta", "2i", 0.1294, 0.126, 0.8758], ["Ta", "2i", 0.1341, 0.8767, 0.3715], ["Ta", "2i", 0.3748, 0.8738, 0.6312], ["W", "2i", 0.1233, 0.6239, 0.88], ["W", "2i", 0.3724, 0.129, 0.122], ["W", "2i", 0.3791, 0.3769, 0.6254], ["W", "2i", 0.3797, 0.6269, 0.122]], "relaxed_in": "r²SCAN", "starting_structure": "a calculated one from the Alexandria database"}, "values": {"filled_shells": {"Ta 5d": {"electrons_per_atom": 4.0, "centre_eV": -2.07, "lower_mark_eV": -4.4, "upper_mark_eV": -0.5}, "W 5d": {"electrons_per_atom": 5.0, "centre_eV": -2.34, "lower_mark_eV": -4.5, "upper_mark_eV": -0.7}}, "states_at_the_fermi_level_per_eV_per_atom": 0.75, "mean_states_per_eV_per_atom_in_ranges_from_the_fermi_level": {"−1.5 to 0 eV": 1.18, "−0.3 to 0 eV": 0.81, "0 to 0.3 eV": 0.61, "0 to 1.5 eV": 0.41}, "shares_at_the_fermi_level_percent": {"Ta 5d": 52, "W 5d": 33, "the rest": 15}, "states_at_the_fermi_level_per_eV_per_atom_of_its_element": {"Ta 5d": 0.78, "W 5d": 0.49}}, "ground_state": {"method": "r²SCAN", "program": "our DFT code", "energy_above_hull_meV_per_atom": 37, "magnetic_order": "none"}, "notes_on_the_results": {"notes": ["Within 1.5 eV of the Fermi level the density of states, per eV and atom and averaged over about 0.1 eV, is highest (1.52) at −0.85 eV. It stays above half of that from −2.63 to −0.03 eV, which reaches beyond those 1.5 eV. Within 1.5 eV of the Fermi level it is lowest (0.30) at +0.55 eV.", "The remaining notes are on the crystal's structure and ground state.", "The crystal lies 37 meV per atom above another structure of this formula, one from OQMD in space group Imma."]}, "run_times": {"this_property": ["Our DFT code, r²SCAN single point with density of states (16 atoms, 196 k-points, 1,352-point k-mesh for the density of states): 2.2 min on 16 vCPUs (AMD EPYC)."]}}